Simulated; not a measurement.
{"formula": "TiMnSn", "space_group": "P6_3/mmc", "property": "Mössbauer parameters", "of": {"nucleus": "119Sn"}, "method": {"name": "r²SCAN", "program": "dft", "known_error": "In our tests its isomer shifts missed 27 measured ones by 0.12 mm/s on average, and its splittings were typically a quarter off, and too large for tin(II)."}, "notes": ["The parameters are for atoms at rest. Velocities are for the γ ray of 23.87 keV. The splitting has the sign of eQVzz, for the excited level's tabulated quadrupole moment Q of −132 mb (Stone, IAEA, INDC(NDS)-0833, 2021).", "The hyperfine field rests on the calculated magnetic order, leaves out its orbital and dipolar parts, and isn't given as a value. At Sb in Pd₂MnSb it was 15% too large (Phys. Rev. C 13, OSTI 7362589).", "The isomer shift is against CaSnO₃ or SnO₂, from the density at the nucleus by a straight line that is fitted to the measured shifts of 27 sites. How well it ranks similar crystals hasn't been tested.", "Spin–orbit coupling is left out, which can move the gradients at and beside Sn. In our tests it moved some heavy elements' by next to nothing, and Bi's in Bi₂Se₃ by over half.", "The gradients are those of the magnetic state, whose order, uneven filling of the orbitals or slight distortion can give a site a gradient or an asymmetry that the structure's symmetry forbids.", "The remaining notes are on the crystal's structure and ground state.", "r²SCAN can give a metal moments that are too large, or that the real one lacks, and can choose the wrong order.", "r²SCAN's large moments on Mn made several metals' volumes over 5% too large in our tests."], "structure": {"cell": {"a": 4.603, "c": 5.764}, "sites": [["Ti", "2a", 0, 0, 0], ["Mn", "2c", "1/3", "2/3", 0.25], ["Sn", "2d", "1/3", "2/3", 0.75]], "relaxed_in": "r²SCAN", "starting_structure": "a calculated one from the Alexandria database"}, "values": {"sites": {"Sn": {"isomer_shift_mm_per_s": 1.58, "quadrupole_splitting_mm_per_s": -0.87, "Vzz_1e21_V_per_m2": 10.5, "asymmetry": 0.0, "Vzz_axis": "along c (towards a neighbouring Mn)", "contact_hyperfine_field_T": null}}}, "ground_state": {"method": "r²SCAN", "program": "dft", "energy_above_hull_meV_per_atom": 0, "magnetic_order": "ferrimagnetic"}, "notes_on_the_results": {"notes": ["At Sn the calculation gives a contact hyperfine field of +17.1 T, counted as positive along the crystal's net spin moment.", "By Löwdin's projections, Sn's valence shell holds 1.45 s and 3.47 p electrons, of which the p orbital along the axis of Vzz holds 1.09 electrons, and the two across it 1.19 each on average. These counts move charge from anions to cations, so they compare only between sites with like neighbours, and to about 0.03 electron. In our tests an imbalance of under 0.2 electron followed the gradient poorly. In a few test crystals an s electron was worth about +3.6 mm/s of shift, and a p electron −0.4.", "The remaining notes are on the crystal's structure and ground state.", "The crystal's relaxation began in space group Pnma with 12 atoms in the primitive cell, and ended within 0.03 Å of the higher symmetry of space group P6_3/mmc."]}, "run_times": {"this_property": ["r²SCAN single point with electric field gradients, 2 runs (12 atoms, spin-polarised): 23 s (420 k-points) and 1.9 min (924 k-points) on 16 vCPUs.", "r²SCAN single point (12 atoms, 420 k-points, spin-polarised): 54 s on 16 vCPUs (Intel Xeon).", "Together these used 51 vCPU-minutes."]}}